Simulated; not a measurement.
{"formula": "Ag3BiCd2O6", "space_group": "C2/m", "property": "point defect", "of": {"defect": "Cd on Bi's site"}, "method": {"name": "HSE06 supercell at one k-point, with the atoms held where r²SCAN left them after a search in PBEsol, and corrected for its size", "program": "VASP 6.6.1, with our DFT code for the band gap and the permittivities, and pydefect 0.10.1 for the correction", "known_error": "This sort of defect wasn't checked systematically, but donors' levels deeper than 0.1 eV were 0.3 eV from measured ones on average, and anion vacancies' 0.5 eV; those tests had no host whose gap r²SCAN closes."}, "notes": ["Charges from +1 to −3 were calculated, in a supercell of 48 atoms whose images lie 9.5 Å apart. There, at one mean-value k-point, away from Γ, VASP relaxed 14 defect structures with PBEsol, and then, with r²SCAN, the best at each charge that the defect held. A relaxation stops, often at its first step in the second functional, once it is predicted to gain under 4 meV more in the first or 8 meV in the second, and that gain is counted. One that runs out of steps may have up to 50 meV left. The size correction (after Kumagai and Oba) uses a static permittivity of 7.0 to 9.0 by axis, from our DFT code's perturbation theory with r²SCAN. That functional gives this crystal next to no gap, so the permittivity is a rough one, from a coarse k-mesh that avoids the points of high symmetry, and with the response to a field in HSE06.", "The values leave out spin–orbit coupling.", "The remaining notes are on the crystal's structure and ground state.", "r²SCAN puts Cu's and Ag's filled d levels too high, so such a compound's gap is typically 0.8 to 1.5 eV too narrow, and can close."], "caution": "Some of these results are doubtful; see the notes after them.", "values": {"host_band_gap_eV": 0.75, "stable_charges": [0], "further_charges_may_be_stable": true, "transition_levels": []}, "structure": {"cell": {"a": 5.834, "b": 10.142, "c": 6.689, "beta": 107.87}, "sites": [["Ag", "2a", 0, 0, 0], ["Ag", "4g", 0, 0.3494, 0], ["Bi", "2d", 0, 0.5, 0.5], ["Cd", "4h", 0, 0.1669, 0.5], ["O", "4i", 0.1289, 0, 0.3252], ["O", "8j", 0.0926, 0.3454, 0.325]], "relaxed_in": "r²SCAN", "starting_structure": "a guess, made by putting other elements into another crystal's structure, and relaxing or resizing it with learned potentials"}, "ground_state": {"method": "r²SCAN", "program": "our DFT code", "energy_above_hull_meV_per_atom": 0, "magnetic_order": "none"}, "notes_on_the_results": {"notes": ["VASP then ran HSE06 on two of the defect's structures and on the perfect cell, with the atoms held. Those are the states that were stable in r²SCAN or might become so, and the hybrid hasn't tested any other charge. The valence-band top is the perfect cell's highest level, moved by r²SCAN's step from its k-point to the true top, and the gap of 0.8 eV is HSE06's by our DFT code.", "The defect is neutral at every Fermi level, with no level found in the gap. No positive state was found to be stable in the gap. No negative state was found to be stable in the gap (though the crossing (0/−2) lies only 0.07 eV inside the conduction band).", "Counting from the valence-band top, the study from r²SCAN's energies, in the same gap, has no level in the gap.", "At a charge of 0, with one unpaired electron and 71% of the atoms' spin on six O and one Cd, it has 6 O at 2.22 to 2.26 Å, where Bi had 6 O at 2.12 Å.", "At a charge of 0 a carrier has a wide orbital, which in so small a cell gains up to 0.17 eV too much by exchange with itself, so it may be bound that much less.", "In our runs such a defect very seldom keeps an odd electron at every Fermi level, so another stable charge and its level may well have been missed. Only the nearest neighbours are listed, so longer bonds may be left out.", "In r²SCAN the crystal's bands meet or nearly do, so its step to the valence-band top is rough."]}, "run_times": {"this_property": ["Our DFT code, r²SCAN single point (12 atoms, 48 k-points): 8 s on 4 vCPUs (AMD EPYC).", "Our DFT code, HSE06 single point with band energies, 2 runs (12 atoms, 100 k-points, bands at 5 k-points): 2.2 to 2.4 min each on 16 vCPUs (AMD EPYC).", "Our DFT code, HSE06 single point (12 atoms, 100 k-points): 90 s on 16 vCPUs (AMD EPYC).", "Our DFT code, r²SCAN single point with band energies (12 atoms, 100 k-points, bands at 4 k-points): 13 s on 4 vCPUs (AMD EPYC).", "Our DFT code, r²SCAN DFPT permittivity and Born charges with their ground state (12 atoms, 45 k-points): 2.7 min on 16 vCPUs (AMD EPYC).", "Our DFT code, HSE06 DFPT permittivity and Born charges with their ground state (12 atoms, 45 k-points): 27 min on 16 vCPUs (AMD EPYC).", "Our DFT code, r²SCAN DFPT Γ-point phonons with their ground state (12 atoms, 45 k-points): 15 min on 16 vCPUs (AMD EPYC).", "pydefect, finite-size charge corrections, 16 runs: 2 to 3 s each on 4 vCPUs (AMD EPYC), summing to 42 s.", "Its runs, timed or not, include those on the perfect crystal, and the semilocal search for the defect's structures."]}}